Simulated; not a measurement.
{"guest": "H", "face": "Ti₅Si₃(0001)", "about": "H on the face and between the atoms under it. That bears on whether it gathers at the face of a growing film of Ti5Si3, or is buried in it. The face was cut from the crystal with a = 7.44, c = 5.10 Å, with Si and Ti outermost. In r²SCAN+rVV10 a thinner clean slab has a lower magnetic state, which isn't used.", "coverage": "1 H atom in the cell, or 2.1 on each nm²", "method": "Plane-wave PAW DFT in VASP 6.6.1, with its usual datasets at 450 eV. rev-vdW-DF2 made the structures, from the proposals of the learned potential PET-MAD. RPBE, BEEF-vdW and r²SCAN+rVV10 are single points on those, with all lengths scaled to each one's own lattice. The face is an ideal one, in a small cell with no other defect, and energies are electronic unless they say otherwise. The slab is Ti28Si18, 12.8 Å thick with its lowest 16 atoms held, in a cell of 0.48 nm² by 26.3 Å. Its k-mesh is 3×3 for structures and 5×5 for energies, which are extrapolated from a Gaussian smearing of 0.2 eV, and have a dipole correction. The slab's runs have no spin, and each state was tested for a magnet from one start in rev-vdW-DF2. Against rev-vdW-DF2's, lengths are +1.1% in RPBE, +0.2% in BEEF-vdW, +0.0% in r²SCAN+rVV10. A depth is measured from the surface that a ball of radius 4 Å traces as it rolls over the film's nuclei. An atom is on the face where that is negative, shallow down to 2.15 Å, and deep from there to 4.3 Å.", "search": "PET-MAD relaxed 224 starts of the atom, on the face and under it, and found 16 minima that leave the other atoms on their sites. DFT relaxed the lowest few of each zone. A zone's state is the lowest that ended there. Any structure in which whole planes of the film had slid was set aside, even if lower, since these values are for the unfaulted film. PET-MAD then tried 9 bands between near minima, and 48 pushes of the atom. A top is the highest saddle that DFT converged on the lowest route that was found between two states, and was followed down on both sides. A route may begin at any site on the face whose depth is less than −0.8 Å, since moves along the face are taken to be easier. A lower state or route may exist, and a hop this near the face needn't have the bulk's barrier.", "known_errors": ["Our check against measurements, mostly quoted ones, had only lone atoms in pure metals, with no halogen and only two on a lattice site. It added the interstitials' zero-point energies. For the deepest H's energy against the enthalpy of solution in the bulk, in 14 cases (H), rev-vdW-DF2 was off by a mean 0.11 eV (24% of their mean size), and by 21% in the changes between them, which met our mark. The first figure is 42% in RPBE, 52% in BEEF-vdW and 23% in r²SCAN+rVV10. For the face's state against the deepest, beside the enthalpy of segregation, in 15 cases (C, S, Si and H), rev-vdW-DF2 was off by a mean 0.29 eV (23% of their mean size), and by 56% in the changes between them, which missed our mark. The first figure is 25% in RPBE, 25% in BEEF-vdW and 30% in r²SCAN+rVV10. Those on a lattice site were off by 0.70 eV (50%) and 0.75 eV (79%), against measurements that we had marked beforehand as weak.", "For the barriers against measured ones, most of which are of diffusion in the bulk and were set beside the inner hop's, in 15 cases (C, H, N and O), rev-vdW-DF2 was off by a mean 0.24 eV (18% of their mean size), and by 34% in the changes between them, which missed our mark. The first figure is 17% in RPBE, 19% in BEEF-vdW and 19% in r²SCAN+rVV10.", "In random samples, the differences between a case's states and tops moved by a mean 0.01 eV (1% of their mean size) and at most 0.10 eV, in 174 cases, with two more k-points each way in rev-vdW-DF2. Lone atoms' formation energies then moved by a mean 0.01 eV (1% of their mean size) and at most 0.14 eV, in 171 cases. The Bader charges' grid wasn't tested.", "Our DFT code, a second code with its own datasets, differed on the energies between states and tops by a mean 0.02 eV (1% of their mean size) and at most 0.14 eV, in 122 cases, and in r²SCAN+rVV10 by a mean 0.02 eV (1% of their mean size) and at most 0.15 eV, in 122 cases. It didn't repeat the formation energies.", "On lattice sites, a larger slab moved those differences in rev-vdW-DF2 by a mean 0.11 eV (13% of their mean size) and at most 0.53 eV, in 18 cases, and the formation energies by a mean 0.09 eV (5% of their mean size) and at most 0.59 eV, in 20 cases.", "Between the atoms, a larger slab moved those differences in rev-vdW-DF2 by a mean 0.08 eV (4% of their mean size) and at most 0.37 eV, in 9 cases, and the formation energies by a mean 0.05 eV (4% of their mean size) and at most 0.20 eV, in 9 cases.", "With three times the starts, on the same potential, 1 of 119 states and 1 of 15 tops were new or over 0.05 eV lower."], "states": {"on the face": {"formation_energy_eV": {"from": "½ H2, in the gas", "rev-vdW-DF2": -1.35, "RPBE": -1.17, "BEEF-vdW": -1.2, "r²SCAN+rVV10": -1.47, "range": "0.30 eV, 23% of their mean size", "signs": "agree"}, "in_rev-vdW-DF2": {"depth_Å": -1.21, "height_over_the_clean_face's_outermost_atoms_Å": 0.6, "nearest_neighbours_Å": {"Ti": [1.95, 1.95, 1.95]}, "bader_charge_e": -0.64, "largest_move_of_a_film_atom_Å": 0.11, "strain_energy_of_the_film_without_its_guests_on_the_structures_mesh_eV": 0.08, "wavenumbers_cm-1": "802 1126 1135", "it_and_its_neighbours_Å": "H 0.00 0.00 0.60; Ti -0.89 1.54 -0.19; Ti -0.89 -1.54 -0.19; Ti 1.78 0.00 -0.19"}}, "shallow": {"formation_energy_eV": {"from": "½ H2, in the gas", "rev-vdW-DF2": -0.58, "RPBE": -0.33, "BEEF-vdW": -0.37, "r²SCAN+rVV10": -0.6, "range": "0.27 eV, 57% of their mean size", "signs": "agree"}, "energy_over_that_on_the_face_eV": {"rev-vdW-DF2": 0.77, "RPBE": 0.84, "BEEF-vdW": 0.83, "r²SCAN+rVV10": 0.87, "range": "0.10 eV, 12% of their mean size", "signs": "agree"}, "in_rev-vdW-DF2": {"depth_Å": 0.67, "height_over_the_clean_face's_outermost_atoms_Å": -1.34, "nearest_neighbours_Å": {"Ti": [2.17, 2.17, 2.17, 2.24, 2.24, 2.24]}, "bader_charge_e": -0.69, "largest_move_of_a_film_atom_Å": 0.04, "strain_energy_of_the_film_without_its_guests_on_the_structures_mesh_eV": 0.01, "wavenumbers_cm-1": "630 713 720", "it_and_its_neighbours_Å": "H 0.00 0.00 -1.34; Ti -0.93 1.61 -0.21; Ti -0.93 -1.61 -0.21; Ti 1.85 0.00 -0.21; Ti 0.92 -1.60 -2.61; Ti 0.92 1.60 -2.61; Ti -1.85 0.00 -2.61"}}, "deep": {"formation_energy_eV": {"from": "½ H2, in the gas", "rev-vdW-DF2": -0.61, "RPBE": -0.36, "BEEF-vdW": -0.41, "r²SCAN+rVV10": -0.64, "range": "0.28 eV, 55% of their mean size", "signs": "agree"}, "energy_over_that_on_the_face_eV": {"rev-vdW-DF2": 0.74, "RPBE": 0.82, "BEEF-vdW": 0.79, "r²SCAN+rVV10": 0.82, "range": "0.08 eV, 10% of their mean size", "signs": "agree"}, "in_rev-vdW-DF2": {"depth_Å": 3.2, "height_over_the_clean_face's_outermost_atoms_Å": -3.88, "nearest_neighbours_Å": {"Ti": [2.24, 2.24, 2.24, 2.25, 2.25, 2.25]}, "bader_charge_e": -0.66, "largest_move_of_a_film_atom_Å": 0.02, "strain_energy_of_the_film_without_its_guests_on_the_structures_mesh_eV": 0.0, "wavenumbers_cm-1": "667 675 695", "it_and_its_neighbours_Å": "H 0.00 0.00 -3.88; Ti -0.93 -1.61 -5.12; Ti -0.93 1.61 -5.12; Ti 1.86 0.00 -5.12; Ti -1.85 0.00 -2.60; Ti 0.92 1.60 -2.60; Ti 0.92 -1.60 -2.60"}}}, "barriers": {"rates": "By transition-state theory for one atom, at kT/h over the highest in free energy of the top and the two states, with no tunnelling or count of equivalent paths. Only that atom vibrates, harmonically and as in rev-vdW-DF2, with modes under 50 cm⁻¹ raised to that. At a top it has the two modes across its own motion.", "°C": [200, 300, 400], "from the face to the shallow state": {"route": "PET-MAD's route has 1 saddle.", "inward": {"barrier_eV": {"rev-vdW-DF2": 0.8, "RPBE": 0.84, "BEEF-vdW": 0.85, "r²SCAN+rVV10": 0.88, "range": "0.08 eV, 9% of their mean size"}, "rev-vdW-DF2_zero_point_change_to_the_top_eV": -0.06, "rev-vdW-DF2_prefactor_at_300_°C_per_s": "1.1e+13", "log10_rate_constant_per_s": {"rev-vdW-DF2": [5.1, 6.5, 7.6], "RPBE": [4.7, 6.2, 7.3], "BEEF-vdW": [4.5, 6.1, 7.2], "r²SCAN+rVV10": [4.3, 5.9, 7.0], "range": [0.8, 0.6, 0.6]}}, "outward": {"barrier_eV": {"rev-vdW-DF2": 0.03, "RPBE": 0.0, "BEEF-vdW": 0.02, "r²SCAN+rVV10": 0.01, "range": "0.03 eV, of values near zero"}, "rev-vdW-DF2_zero_point_change_to_the_top_eV": 0.0, "rev-vdW-DF2_prefactor_at_300_°C_per_s": "7.8e+12", "log10_rate_constant_per_s": {"rev-vdW-DF2": [12.6, 12.7, 12.7], "RPBE": [12.9, 12.9, 12.9], "BEEF-vdW": [12.6, 12.7, 12.8], "r²SCAN+rVV10": [12.8, 12.8, 12.8], "range": [0.3, 0.2, 0.2]}}, "top_in_rev-vdW-DF2": {"depth_Å": 0.32, "height_over_the_clean_face's_outermost_atoms_Å": -0.95, "nearest_neighbours_Å": {"Ti": [1.97, 1.98, 1.98]}, "bader_charge_e": -0.73, "largest_move_of_a_film_atom_Å": 0.07, "strain_energy_of_the_film_without_its_guests_on_the_structures_mesh_eV": 0.04, "wavenumbers_cm-1": "1015 1023", "it_and_its_neighbours_Å": "H 0.00 0.00 -0.95; Ti 1.82 0.00 -0.18; Ti -0.92 1.58 -0.19; Ti -0.92 -1.58 -0.19"}, "minima_on_its_two_sides_in_rev-vdW-DF2": {"outer": {"is": "on the face", "depth_Å": -1.22, "eV_against_the_top_on_the_structures_mesh": -0.76}, "inner": {"is": "shallow", "depth_Å": 0.69, "eV_against_the_top_on_the_structures_mesh": -0.04}}}, "from the shallow state to the deep state": {"route": "PET-MAD's route has 1 saddle.", "inward": {"barrier_eV": {"rev-vdW-DF2": 0.37, "RPBE": 0.33, "BEEF-vdW": 0.36, "r²SCAN+rVV10": 0.41, "range": "0.08 eV, 22% of their mean size"}, "rev-vdW-DF2_zero_point_change_to_the_top_eV": 0.05, "rev-vdW-DF2_prefactor_at_300_°C_per_s": "6.9e+12", "log10_rate_constant_per_s": {"rev-vdW-DF2": [8.3, 9.1, 9.7], "RPBE": [8.8, 9.5, 10.0], "BEEF-vdW": [8.4, 9.2, 9.7], "r²SCAN+rVV10": [7.9, 8.8, 9.4], "range": [0.9, 0.7, 0.6]}}, "outward": {"barrier_eV": {"rev-vdW-DF2": 0.4, "RPBE": 0.35, "BEEF-vdW": 0.41, "r²SCAN+rVV10": 0.45, "range": "0.10 eV, 25% of their mean size"}, "rev-vdW-DF2_zero_point_change_to_the_top_eV": 0.06, "rev-vdW-DF2_prefactor_at_300_°C_per_s": "6.9e+12", "log10_rate_constant_per_s": {"rev-vdW-DF2": [7.9, 8.8, 9.4], "RPBE": [8.5, 9.2, 9.8], "BEEF-vdW": [7.9, 8.8, 9.4], "r²SCAN+rVV10": [7.4, 8.4, 9.0], "range": [1.1, 0.8, 0.8]}}, "top_in_rev-vdW-DF2": {"depth_Å": 1.93, "height_over_the_clean_face's_outermost_atoms_Å": -2.55, "nearest_neighbours_Å": {"Ti": [1.83, 1.83, 1.83]}, "bader_charge_e": -0.72, "largest_move_of_a_film_atom_Å": 0.08, "strain_energy_of_the_film_without_its_guests_on_the_structures_mesh_eV": 0.06, "wavenumbers_cm-1": "1467 1472", "it_and_its_neighbours_Å": "H 0.00 0.00 -2.55; Ti 0.91 -1.58 -2.57; Ti 0.91 1.58 -2.58; Ti -1.83 0.00 -2.58"}, "minima_on_its_two_sides_in_rev-vdW-DF2": {"outer": {"is": "shallow", "depth_Å": 0.71, "eV_against_the_top_on_the_structures_mesh": -0.37}, "inner": {"is": "deep", "depth_Å": 3.19, "eV_against_the_top_on_the_structures_mesh": -0.4}}}}, "run_times": ["rev-vdW-DF2 single points on a crystal at several volumes in VASP (16 atoms): 1,258 s on 16 vCPUs (Intel Xeon).", "RPBE single points on a crystal at several volumes in VASP (16 atoms): 595 s on 16 vCPUs (AMD EPYC).", "BEEF-vdW single points on a crystal at several volumes in VASP (16 atoms): 1,285 s on 16 vCPUs (Intel Xeon).", "r²SCAN+rVV10 single points on a crystal at several volumes in VASP (16 atoms): 1,272 s on 16 vCPUs (Intel Xeon).", "a search with the learned potential PET-MAD, 6 runs (46 to 47 atoms): 16 to 418 s each on 16 vCPUs (AMD EPYC, Intel Xeon).", "rev-vdW-DF2 relaxation of a slab in VASP, with the learned potential PET-MAD choosing the steps, 6 runs (46 to 47 atoms): 623 to 848 s each on 16 vCPUs (AMD EPYC, Intel Xeon).", "rev-vdW-DF2 single point on a slab in VASP, with Bader's charges by critic2, 6 runs (46 to 47 atoms): 558 to 1,152 s each on 16 vCPUs (AMD EPYC, Intel Xeon).", "RPBE, BEEF-vdW and r²SCAN+rVV10 single points on a slab in VASP, 6 runs (46 to 47 atoms): 2,696 to 4,199 s each on 16 vCPUs (AMD EPYC, Intel Xeon).", "rev-vdW-DF2 test for spin in VASP (46 atoms): 6,282 s on 16 vCPUs (Intel Xeon).", "rev-vdW-DF2 test for spin, force constants of a guest, and single point without it in VASP, 5 runs (47 atoms): 2,105 to 4,248 s each on 16 vCPUs (AMD EPYC, Intel Xeon).", "rev-vdW-DF2 search for a saddle in VASP, with the learned potential PET-MAD choosing the steps, 2 runs (47 atoms): 1,029 to 1,282 s each on 16 vCPUs (AMD EPYC).", "rev-vdW-DF2 relaxations from a saddle's two sides in VASP, with the learned potential PET-MAD choosing the steps, 2 runs (47 atoms): 1,548 to 3,201 s each on 16 vCPUs (AMD EPYC, Intel Xeon).", "rev-vdW-DF2 relaxation of a molecule, and its single points in four functionals, in VASP (2 atoms): 132 s on 16 vCPUs (AMD EPYC)."]}